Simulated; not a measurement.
{"formula": "In(SeO3)F", "space_group": "P2_1/m", "property": "effective masses", "method": {"name": "r²SCAN without spin–orbit coupling or phonons, as the bare bands' conductivity masses, averaged over each edge's carriers at 300 K", "program": "The DFT code and BoltzTraP2 26.3.1", "known_error": "In our tests against HSE06 with spin–orbit coupling, r²SCAN's mean masses were 8% off for the electrons of 12 semiconductors and 13% off for the holes of nine, which were mostly too light."}, "notes": ["A carrier's mass is the harmonic mean over directions.", "The distance to the next band is the least at one k-point, among the states within 0.1 eV of the edge.", "Coordinates of k are in the reciprocal axes of the conventional cell.", "The remaining notes are on the crystal's structure and ground state.", "The gap in r²SCAN is typically 20 to 30% too narrow, by our tests."], "structure": {"cell": {"a": 4.235, "b": 6.757, "c": 6.336, "beta": 95.54}, "sites": [["In", "2e", 0.0451, 0.25, 0.1266], ["Se", "2e", 0.8296, 0.25, 0.637], ["O", "2e", 0.1155, 0.25, 0.4714], ["O", "4f", 0.0421, 0.5722, 0.1787], ["F", "2e", 0.5433, 0.25, 0.1364]], "relaxed_in": "r²SCAN", "starting_structure": "a calculated one, made by putting other elements into a structure from the Materials Project or the Crystallography Open Database and relaxing it with the learned potential PET-OMat"}, "values": {"electron_mass_mₑ": 0.6, "electron_masses_by_direction_mₑ": {"along b": 0.41, "at 10° from [10−1]": 0.53, "at 12° from [101]": 1.4}, "electron_density_of_states_mass_mₑ": 0.67, "effective_density_of_conduction_states_at_300_K_per_cm3": 1.4e+19, "conduction_bottom_at": "Γ", "distance_to_the_next_conduction_band_eV": 1.04, "hole_mass_mₑ": 1.8, "hole_masses_by_direction_mₑ": {"normal to the bc plane": 0.76, "along c": 4.7, "along b": 6.2}, "hole_density_of_states_mass_mₑ": 3.6, "effective_density_of_valence_states_at_300_K_per_cm3": 1.7e+20, "valence_top_at": "near k = (0.5, 0.24, −0.5)", "distance_to_the_next_valence_band_eV": 0.0}, "ground_state": {"method": "r²SCAN", "program": "dft", "energy_above_hull_meV_per_atom": 10, "magnetic_order": "none"}, "notes_on_the_results": {"notes": ["The remaining notes are on the crystal's structure and ground state.", "The crystal lies 10 meV per atom above another structure of this formula, one from OQMD in space group P-1."]}, "run_times": {"this_property": ["r²SCAN single point with band energies, 2 runs (12 atoms, 48 k-points): 9 s (bands at 1 k-point) and 16 s (bands at 90 k-points) on 4 vCPUs (AMD EPYC).", "r²SCAN single point with band energies, 4 runs (12 atoms, 48 k-points): from 9 s (bands at 258 k-points) to 11 s (bands at 320 k-points) on 16 vCPUs (AMD EPYC), summing to 40 s.", "BoltzTraP2, band interpolation and Boltzmann transport (12 atoms, 3 bands, 600 irreducible k-points): 8 s on 4 vCPUs (AMD EPYC).", "Together these used 13 vCPU-minutes."]}}